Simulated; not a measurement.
{"formula": "IrSbS", "space_group": "Pca2_1", "property": "Mössbauer parameters", "of": {"nucleus": "121Sb"}, "method": {"name": "r²SCAN", "program": "dft", "known_error": "In our tests its isomer shifts missed 16 measured ones by 0.5 mm/s on average, and its quadrupole couplings missed 83 measured ones of various elements, three of them Sb's, by 10% in the median."}, "notes": ["The parameters are for atoms at rest. Velocities are for the γ ray of 37.13 keV. The coupling is eQVzz, for the ground level's tabulated quadrupole moment Q of −543 mb (Stone, IAEA, INDC(NDS)-0833, 2021).", "The isomer shift is against InSb, from the density at the nucleus by a straight line that is fitted to the measured shifts of 16 sites. In our tests that line put InSb itself at +0.47 mm/s, and not at zero. How well it ranks similar crystals hasn't been tested.", "Spin–orbit coupling is left out, which can move the gradients at and beside Ir and Sb. In our tests it moved some heavy elements' by next to nothing, and Bi's in Bi₂Se₃ by over half.", "The remaining notes are on the crystal's structure and ground state.", "The gap in r²SCAN is typically 20 to 30% too narrow, by our tests."], "structure": {"cell": {"a": 6.079, "b": 6.066, "c": 6.079}, "sites": [["Ir", "4a", 0.0093, 0.2347, 0], ["Sb", "4a", 0.1194, 0.6344, 0.1166], ["S", "4a", 0.118, 0.1266, 0.3795]], "relaxed_in": "r²SCAN", "starting_structure": "a calculated one from the Materials Project"}, "values": {"sites": {"Sb": {"isomer_shift_mm_per_s": 0.54, "quadrupole_coupling_mm_per_s": -17.72, "Vzz_1e21_V_per_m2": 40.4, "asymmetry": 0.06, "Vzz_axis": "towards a neighbouring S"}}}, "ground_state": {"method": "r²SCAN", "program": "dft", "energy_above_hull_meV_per_atom": 0, "magnetic_order": "none"}, "notes_on_the_results": {"notes": ["By Löwdin's projections, Sb's valence shell holds 1.63 s and 3.08 p electrons, of which the p orbital along the axis of Vzz holds 0.78 electrons, and the two across it 1.15 each on average. These counts move charge from anions to cations, so they compare only between sites with like neighbours, and to about 0.03 electron. In our tests such counts followed large changes of a gradient, but not always those of about 10%. In a few test crystals an s electron was worth about −19 mm/s of shift, and a p electron +1."]}, "run_times": {"this_property": ["r²SCAN single point with electric field gradients (12 atoms, 200 k-points): 20 s on 4 vCPUs (AMD EPYC).", "r²SCAN single point (12 atoms, 200 k-points): 31 s on 4 vCPUs (AMD EPYC).", "Together these used 3.4 vCPU-minutes."]}}